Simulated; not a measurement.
{"formula": "ScRhAuZn", "space_group": "F-43m", "property": "optical response and colour of a metal", "method": {"name": "r²SCAN", "program": "dft", "known_error": "In our tests on 21 metals, its reflectance near 633 nm missed the measured one by 4 percentage points in the median, but by 19 to 28 in copper, TiN and AuAl₂, and in an earlier test by 38 in VN."}, "notes": ["The spectrum is that of independent particles, without local fields or spin–orbit coupling. The free electrons' damping isn't calculated, but taken as 0.1 eV. The transitions between bands are smeared by 0.1 eV, and their lifetimes, which would smooth peaks and dips, are left out.", "A reflectance is a flat surface's at normal incidence, and the colour is that of its mirror reflection in daylight. They and ε are means over polarisations. The film is free-standing and has that mean ε, and the sunlight is AM1.5G. The sphere is far smaller than the wavelength, and a value for a range is a mean over photon energy. The dip is the lowest clear local minimum from 390 to 750 nm, and its place is only rough.", "r²SCAN puts the filled d bands of Au too high, so any transitions from them begin too low, in a true metal by some tenths of an eV.", "The lowest plasmon is taken as the first energy at which ε₁ rises through zero with an ε₂ under 2, or under 5 if that zero is sharp. The strongest peak of energy loss can lie far higher. Over 8 eV ε₁ often grazes zero, so the plasmon can be many eV wide, and another zero could have counted. Its energy hasn't been tested against measurement."], "structure": {"cell": {"a": 6.351}, "sites": [["Sc", "4a", 0, 0, 0], ["Rh", "4c", 0.25, 0.25, 0.25], ["Au", "4d", 0.75, 0.75, 0.75], ["Zn", "4b", 0.5, 0.5, 0.5]], "relaxed_in": "r²SCAN", "starting_structure": "a calculated one from the Alexandria database"}, "values": {"unscreened_plasma_energy_of_free_electrons_eV": 6.47, "lowest_plasmon_eV": 12.28, "interband_onset_eV": null, "reflectance_percent": {"450 nm": 41, "550 nm": 39, "633 nm": 51, "650 nm": 54}, "permittivity_at_633_nm": {"ε1": -3.8, "ε2": 8.6}, "dip_in_reflectance": {"wavelength_nm": 540, "reflectance_percent": 39}, "interband_ε2": {"0.5 eV": 33, "0.75 eV": 18, "1 eV": 27, "1.25 eV": 12, "1.5 eV": 9.8, "2 eV": 8.0, "3 eV": 12, "5 eV": 7.6}, "plasmonic_quality_−ε1/ε2_at_633_nm": 0.44, "colour_CIELAB": {"L*": 71, "a*": 8, "b*": 0, "C*": 8}, "sunlight_absorbed_by_an_opaque_piece_percent": 36, "daylight_through_a_10_nm_film_percent": 43, "absorption_of_a_small_sphere_in_water_um2_per_um3": {"400 to 700 nm": 21, "700 to 1350 nm": 5.9}, "mean_interband_ε2_from_800_to_2500_nm": 19}, "ground_state": {"method": "r²SCAN", "program": "dft", "energy_above_hull_meV_per_atom": 116, "magnetic_order": "none"}, "notes_on_the_results": {"notes": ["The mean ε₁ first rises through zero at 2.19 eV, but with an ε₂ of 8.7 that is too damped to count as a plasmon. The lowest zero that is sharp, or has little loss, is the plasmon at 12.28 eV.", "Up to 8 eV, the mean ε₂ of the transitions between bands has local peaks of 34 at 0.9 eV, 13 at 3.2 eV, 12 at 4.6 eV and 6.2 at 7.1 eV. It is already over 1 at 0.3 eV, the lowest energy that is looked at, so no onset is given. A clear window, in which it stays under 1 just above the plasmon, is looked for only where the plasmon lies under 5 eV.", "Between 0.5 and 5 eV, a small sphere of it in water absorbs with its most prominent peak at 2.05 eV, where its cross-section for each volume is 25 μm² per μm³ and ε is −2.3 + 8.5i. By 5 eV that cross-section has risen further, to 70. The sphere's plasmon needs ε₁ near −3.5 and a small ε₂."]}, "run_times": {"this_property": ["r²SCAN single point with independent-particle optics (4 atoms, 1,024 k-points, 61 bands, k·p interpolation between the k-points): 25 s on 4 vCPUs (Intel Xeon)."]}}